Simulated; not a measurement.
{"formula": "ErBi2O4Cl", "space_group": "P4/mmm", "property": "point defect", "of": {"defect": "Cr on Er's site"}, "method": {"name": "HSE06 supercell at one k-point, with the atoms held where r²SCAN left them after a search in PBEsol, and corrected for its size", "program": "VASP 6.6.1, with our DFT code for the band gap and the permittivities, and pydefect 0.10.1 for the correction", "known_error": "Twelve levels of V to Ni in five semiconductors, none an oxide or halide, lay 0.2 eV too near the valence band on average and up to 0.75."}, "notes": ["Charges from +3 to −1 were calculated, in a supercell of 64 atoms whose images lie 10.9 Å apart. There, at one mean-value k-point, away from Γ, VASP relaxed 26 defect structures with PBEsol, and then, with r²SCAN, the best at each charge that the defect held. A relaxation stops, often at its first step in the second functional, once it is predicted to gain under 4 meV more in the first or 8 meV in the second, and that gain is counted. One that runs out of steps may have up to 50 meV left. The size correction (after Kumagai and Oba) uses a static permittivity of 17 to 27 by axis.", "Where Cr has a partly filled d or f shell, its levels are less sure, since its structures and spins come from semilocal functionals, and a hybrid too can misplace such a shell.", "Only the nearest neighbours are listed, so longer bonds may be left out.", "In such a compound of Bi, HSE06's gap may be too wide as well as too narrow, and the levels' depths err with it.", "The remaining notes are on the crystal's structure and ground state.", "Er is calculated as trivalent, with its 4f electrons held in the core, so their moment and levels are left out. Its PAW file is pslibrary's, regenerated with an added f projector that was set by agreement with VASP.", "The gap in r²SCAN is typically 20 to 30% too narrow, by our tests.", "With spin–orbit coupling a gap in r²SCAN is usually too narrow, so it needn't be nearer the real one than the gap without.", "The ground state's values with spin–orbit coupling are our DFT code's without it, plus the changes that VASP finds in r²SCAN, since our DFT code can't add it with our PAW files that hold 4f electrons in the core."], "caution": "Some of these results are doubtful; see the notes after them.", "values": {"host_band_gap_eV": 2.45, "stable_charges": [2, 0], "further_charges_may_be_stable": true, "transition_levels": [{"charges": "+2/0", "above_valence_band_eV": 0.77, "below_conduction_band_eV": 1.68}]}, "structure": {"cell": {"a": 3.84, "c": 8.956}, "sites": [["Er", "1a", 0, 0, 0], ["Bi", "2h", 0.5, 0.5, 0.2761], ["O", "4i", 0, 0.5, 0.1513], ["Cl", "1b", 0, 0, 0.5]], "relaxed_in": "r²SCAN", "starting_structure": "a measured one from the Crystallography Open Database"}, "ground_state": {"method": "r²SCAN", "program": "our DFT code", "energy_above_hull_meV_per_atom": 0, "magnetic_order_without_4f_moments": "none"}, "notes_on_the_results": {"notes": ["VASP then ran HSE06 on five of the defect's structures and on the perfect cell, with the atoms held. Those are the states that were stable in r²SCAN or might become so, with any other spin that lay lowest in PBEsol but that neither of the two could hold, and the hybrid hasn't tested any other charge. The valence-band top is the perfect cell's highest level, moved by r²SCAN's step from its k-point to the true top, and the gap of 2.4 eV is HSE06's by our DFT code. These values leave out spin–orbit coupling, which narrows the ground state's gap by 0.16 eV. The 4f electrons of Er are held in the core, so any band edge, level or trapping that they would bring is left out.", "As the Fermi level rises through the gap, the defect's charge goes from +2 to 0. (+2/0) lies 0.77 eV above the valence-band top and 1.68 eV below the conduction-band bottom. It takes more than one electron at once, but there the charge +1 lies 0.00 eV higher, so near that a negative U isn't shown. No negative state was found to be stable in the gap.", "Counting from the valence-band top, the study from r²SCAN's energies, in the same gap, has (+3/+2) at 0.23 eV; (+2/+1) at 0.95 eV; (+1/0) at 1.15 eV.", "At a charge of +2, with one unpaired electron and 78% of the atoms' spin on one Cr, it has 5 O at 1.59 to 1.94 Å, where Er had 8 O at 2.35 Å (of which 3 O are now 3.22 to 3.33 Å away), and lies 0.8 Å off the site, and one O atom has moved 1.2 Å towards the defect's site. At a charge of 0, with three unpaired electrons and 92% of the atoms' spin on one Cr, it has 6 O at 2.05 to 2.13 Å, where Er had 8 O at 2.35 Å (of which 2 O are now 2.76 Å away).", "In HSE06 some of the charge is in a band at a charge of −1, so that state is left out.", "At a charge of +2, HSE06 leaves a force of 1.6 eV/Å, net of any in the perfect cell, on an atom, so that state might gain up to some tenths of an eV by relaxing.", "The remaining notes are on the crystal's structure and ground state.", "The ground state's band edges weren't searched for again with spin–orbit coupling, so its gap with that may be too wide."]}, "run_times": {"this_property": ["Our DFT code, r²SCAN single point, 2 runs (8 atoms): 7 s (72 k-points) and 8 s (294 k-points) on 4 vCPUs (AMD EPYC).", "Our DFT code, HSE06 single point with band energies (8 atoms, 72 k-points, bands at 2 k-points): 31 s on 16 vCPUs (AMD EPYC).", "Our DFT code, r²SCAN single point with band energies (8 atoms, 128 k-points, bands at 4 k-points): 10 s on 4 vCPUs (AMD EPYC).", "Our DFT code, r²SCAN DFPT Γ-point phonons, permittivity and Born charges with their ground state (8 atoms, 100 k-points, 400-point k-mesh for the field's response in a reduced basis, 1,176-point k-mesh for the sum of the electric susceptibility): 99 s on 16 vCPUs (AMD EPYC).", "pydefect, finite-size charge corrections, 29 runs: 2 to 4 s each on 4 vCPUs (AMD EPYC), summing to 75 s.", "Its runs, timed or not, include those on the perfect crystal, and the semilocal search for the defect's structures."]}}